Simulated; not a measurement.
{"series": "Permittivity and gap: rutile TiO₂ with 2 Sc for Ti and 1 O vacancy in 8 formula units, in the lowest arrangement found, as a (101) film clamped to the lattice of an electrode", "what_changes": "the electrode", "about": "These values are gathered from the members' own records, and the series may have further members that aren't given here. A pair of members is compared in the methods that have both. The methods disagree on it if two put it in opposite orders, each by more than any stated margin, and it's otherwise too close to tell if one is within that margin. Signs are counted likewise. A percentage is null where the mean size is within the margin. Agreement between methods doesn't show that they're right.", "quantities": [{"quantity": "1000 over the static permittivity normal to the film", "methods_and_checks": ["DFT in VASP at 0 K, in small ordered cells, from structures that the learned potential PET-MAD proposed. Each functional has its own relaxations. A ferroelectric cell's permittivity is that of one frozen domain. So a dopant or strain that makes it more polar can lower it here, and yet raise it at room temperature, by bringing the Curie point nearer. No such permittivity has a check against measurements. Of the checks against measurements that bear on such cells, r²SCAN+rVV10 passed 1 and missed 4, as the members' records say. It missed the check of changes with doping and alloying. A doped cell is one arrangement in one shape of cell, either of which can decide the sign of a change. Undoped rutile TiO₂ is much too soft here. Its permittivity in r²SCAN+rVV10 is about 270 along a and 440 along c, against a measured 90 and 167 at room temperature, and 115 and 251 at 4 K (Samara and Peercy). So it probably turns polar too readily with strain or dopants. In PBEsol even the stress-free crystal distorts, by its vibration at (½, ½, ¼), which the real one doesn't."], "members": [{"member": "IrO₂", "note": "As the cell repeats, its added Sc atoms form endless sheets of sites under 4.7 Å apart. By formal charges, its ions' shifts give a polarisation in µC/cm² of 7 in r²SCAN+rVV10, 7.6 in PBEsol and 6 in the LDA. Since the film keeps the shear of its dopants' order, lengths in its plane differ by up to 2.5% in r²SCAN+rVV10 from those of an unsheared film on that electrode, whose permittivity could differ by tens of percent. Its own record lists a doubt.", "r²SCAN+rVV10": 23.8, "PBEsol": 22.5, "LDA": 24.1}, {"member": "MoO₂", "note": "As the cell repeats, its added Sc atoms form endless sheets of sites under 4.7 Å apart. By formal charges, its ions' shifts give a polarisation in µC/cm² of 8.3 in r²SCAN+rVV10, 8.2 in PBEsol and 7.4 in the LDA. Since the film keeps the shear of its dopants' order, lengths in its plane differ by up to 2.7% in r²SCAN+rVV10 from those of an unsheared film on that electrode, whose permittivity could differ by tens of percent. Its own record lists a doubt.", "r²SCAN+rVV10": 26.7, "PBEsol": 25.3, "LDA": 27.4}, {"member": "RuO₂", "note": "As the cell repeats, its added Sc atoms form endless sheets of sites under 4.7 Å apart. By formal charges, its ions' shifts give a polarisation in µC/cm² of 7.1 in r²SCAN+rVV10, 7.7 in PBEsol and 6.1 in the LDA. Since the film keeps the shear of its dopants' order, lengths in its plane differ by up to 2.6% in r²SCAN+rVV10 from those of an unsheared film on that electrode, whose permittivity could differ by tens of percent. Its own record lists a doubt.", "r²SCAN+rVV10": 23.5, "PBEsol": 22.2, "LDA": 23.7}, {"member": "SnO₂", "note": "As the cell repeats, its added Sc atoms form endless sheets of sites under 4.7 Å apart. By formal charges, its ions' shifts give a polarisation in µC/cm² of 8.2 in r²SCAN+rVV10, 8.1 in PBEsol and 7.4 in the LDA. Since the film keeps the shear of its dopants' order, lengths in its plane differ by up to 2.6% in r²SCAN+rVV10 from those of an unsheared film on that electrode, whose permittivity could differ by tens of percent. Its own record lists a doubt.", "r²SCAN+rVV10": 25.5, "PBEsol": 22.7, "LDA": 26.2}], "agreement": {"margin": 0.4, "all methods": {"on_each_member's_sign": {"agree": 4, "disagree": 0}, "on_each_pair's_order": {"agree": 4, "disagree": 0, "too_close_to_tell": 2}}, "PBEsol against r²SCAN+rVV10": {"on_each_member's_sign": {"agree": 4, "disagree": 0}, "on_each_pair's_order": {"agree": 4, "disagree": 0, "too_close_to_tell": 2}, "mean_difference": -1.7, "mean_absolute_difference_as_percent_of_the_mean_size": 6.8, "mean_absolute_difference_in_changes_between_members_as_percent_of_their_mean_size": 40.7}, "LDA against r²SCAN+rVV10": {"on_each_member's_sign": {"agree": 4, "disagree": 0}, "on_each_pair's_order": {"agree": 5, "disagree": 0, "too_close_to_tell": 1}, "mean_difference": 0.475, "mean_absolute_difference_as_percent_of_the_mean_size": 1.9, "mean_absolute_difference_in_changes_between_members_as_percent_of_their_mean_size": 16.8}}}, {"quantity": "1000 over the mean static permittivity", "methods_and_checks": ["DFT in VASP at 0 K, in small ordered cells, from structures that the learned potential PET-MAD proposed. Each functional has its own relaxations. A ferroelectric cell's permittivity is that of one frozen domain. So a dopant or strain that makes it more polar can lower it here, and yet raise it at room temperature, by bringing the Curie point nearer. No such permittivity has a check against measurements. Of the checks against measurements that bear on such cells, r²SCAN+rVV10 passed 1 and missed 4, as the members' records say. It missed the check of changes with doping and alloying. A doped cell is one arrangement in one shape of cell, either of which can decide the sign of a change. Undoped rutile TiO₂ is much too soft here. Its permittivity in r²SCAN+rVV10 is about 270 along a and 440 along c, against a measured 90 and 167 at room temperature, and 115 and 251 at 4 K (Samara and Peercy). So it probably turns polar too readily with strain or dopants. In PBEsol even the stress-free crystal distorts, by its vibration at (½, ½, ¼), which the real one doesn't."], "members": [{"member": "IrO₂", "note": "As the cell repeats, its added Sc atoms form endless sheets of sites under 4.7 Å apart. By formal charges, its ions' shifts give a polarisation in µC/cm² of 7 in r²SCAN+rVV10, 7.6 in PBEsol and 6 in the LDA. Since the film keeps the shear of its dopants' order, lengths in its plane differ by up to 2.5% in r²SCAN+rVV10 from those of an unsheared film on that electrode, whose permittivity could differ by tens of percent. Its own record lists a doubt.", "r²SCAN+rVV10": 27.1, "PBEsol": 26.1, "LDA": 27.0}, {"member": "MoO₂", "note": "As the cell repeats, its added Sc atoms form endless sheets of sites under 4.7 Å apart. By formal charges, its ions' shifts give a polarisation in µC/cm² of 8.3 in r²SCAN+rVV10, 8.2 in PBEsol and 7.4 in the LDA. Since the film keeps the shear of its dopants' order, lengths in its plane differ by up to 2.7% in r²SCAN+rVV10 from those of an unsheared film on that electrode, whose permittivity could differ by tens of percent. Its own record lists a doubt.", "r²SCAN+rVV10": 23.0, "PBEsol": 21.9, "LDA": 23.7}, {"member": "RuO₂", "note": "As the cell repeats, its added Sc atoms form endless sheets of sites under 4.7 Å apart. By formal charges, its ions' shifts give a polarisation in µC/cm² of 7.1 in r²SCAN+rVV10, 7.7 in PBEsol and 6.1 in the LDA. Since the film keeps the shear of its dopants' order, lengths in its plane differ by up to 2.6% in r²SCAN+rVV10 from those of an unsheared film on that electrode, whose permittivity could differ by tens of percent. Its own record lists a doubt.", "r²SCAN+rVV10": 27.2, "PBEsol": 26.2, "LDA": 27.0}, {"member": "SnO₂", "note": "As the cell repeats, its added Sc atoms form endless sheets of sites under 4.7 Å apart. By formal charges, its ions' shifts give a polarisation in µC/cm² of 8.2 in r²SCAN+rVV10, 8.1 in PBEsol and 7.4 in the LDA. Since the film keeps the shear of its dopants' order, lengths in its plane differ by up to 2.6% in r²SCAN+rVV10 from those of an unsheared film on that electrode, whose permittivity could differ by tens of percent. Its own record lists a doubt.", "r²SCAN+rVV10": 19.6, "PBEsol": 15.3, "LDA": 19.5}], "agreement": {"margin": 0.4, "all methods": {"on_each_member's_sign": {"agree": 4, "disagree": 0}, "on_each_pair's_order": {"agree": 5, "disagree": 0, "too_close_to_tell": 1}}, "PBEsol against r²SCAN+rVV10": {"on_each_member's_sign": {"agree": 4, "disagree": 0}, "on_each_pair's_order": {"agree": 5, "disagree": 0, "too_close_to_tell": 1}, "mean_difference": -1.85, "mean_absolute_difference_as_percent_of_the_mean_size": 7.6, "mean_absolute_difference_in_changes_between_members_as_percent_of_their_mean_size": 37.2}, "LDA against r²SCAN+rVV10": {"on_each_member's_sign": {"agree": 4, "disagree": 0}, "on_each_pair's_order": {"agree": 5, "disagree": 0, "too_close_to_tell": 1}, "mean_difference": 0.075, "mean_absolute_difference_as_percent_of_the_mean_size": 1.1, "mean_absolute_difference_in_changes_between_members_as_percent_of_their_mean_size": 10.0}}}, {"quantity": "the permittivity between fields of ±1 MV/cm normal to the film", "methods_and_checks": ["DFT in VASP at 0 K, in small ordered cells, from structures that the learned potential PET-MAD proposed. Each functional has its own relaxations. Of the checks against measurements that bear on such cells, r²SCAN+rVV10 passed none and missed 1, as the members' records say. A doped cell is one arrangement in one shape of cell, either of which can decide the sign of a change."], "members": [{"member": "IrO₂", "note": "As the cell repeats, its added Sc atoms form endless sheets of sites under 4.7 Å apart. Since the film keeps the shear of its dopants' order, lengths in its plane differ by up to 2.5% in r²SCAN+rVV10 from those of an unsheared film on that electrode, whose permittivity could differ by tens of percent. Its own record lists a doubt.", "r²SCAN+rVV10": 41.9, "PBEsol": 44.3, "LDA": 41.4}, {"member": "MoO₂", "note": "As the cell repeats, its added Sc atoms form endless sheets of sites under 4.7 Å apart. Since the film keeps the shear of its dopants' order, lengths in its plane differ by up to 2.7% in r²SCAN+rVV10 from those of an unsheared film on that electrode, whose permittivity could differ by tens of percent. Its own record lists a doubt.", "r²SCAN+rVV10": 37.4, "PBEsol": 39.4, "LDA": 36.3}, {"member": "RuO₂", "note": "As the cell repeats, its added Sc atoms form endless sheets of sites under 4.7 Å apart. Since the film keeps the shear of its dopants' order, lengths in its plane differ by up to 2.6% in r²SCAN+rVV10 from those of an unsheared film on that electrode, whose permittivity could differ by tens of percent. Its own record lists a doubt.", "r²SCAN+rVV10": 42.5, "PBEsol": 44.9, "LDA": 42.2}, {"member": "SnO₂", "note": "As the cell repeats, its added Sc atoms form endless sheets of sites under 4.7 Å apart. Since the film keeps the shear of its dopants' order, lengths in its plane differ by up to 2.6% in r²SCAN+rVV10 from those of an unsheared film on that electrode, whose permittivity could differ by tens of percent. Its own record lists a doubt.", "r²SCAN+rVV10": 39.2, "PBEsol": 43.5, "LDA": 37.9}], "agreement": {"margin": 1.3, "all methods": {"on_each_member's_sign": {"agree": 4, "disagree": 0}, "on_each_pair's_order": {"agree": 4, "disagree": 0, "too_close_to_tell": 2}}, "PBEsol against r²SCAN+rVV10": {"on_each_member's_sign": {"agree": 4, "disagree": 0}, "on_each_pair's_order": {"agree": 4, "disagree": 0, "too_close_to_tell": 2}, "mean_difference": 2.77, "mean_absolute_difference_as_percent_of_the_mean_size": 6.9, "mean_absolute_difference_in_changes_between_members_as_percent_of_their_mean_size": 38.3}, "LDA against r²SCAN+rVV10": {"on_each_member's_sign": {"agree": 4, "disagree": 0}, "on_each_pair's_order": {"agree": 5, "disagree": 0, "too_close_to_tell": 1}, "mean_difference": -0.8, "mean_absolute_difference_as_percent_of_the_mean_size": 2.0, "mean_absolute_difference_in_changes_between_members_as_percent_of_their_mean_size": 20.0}}}, {"quantity": "the gap, in eV", "methods_and_checks": ["DFT in VASP at 0 K, in small ordered cells, from structures that the learned potential PET-MAD proposed. Each functional has its own relaxations, but for the hybrids and any G₀W₀, which are on the r²SCAN+rVV10 structures. Of the checks against measurements that bear on such cells, HSE06 passed 1 and missed none, as the members' records say. A doped cell is one arrangement in one shape of cell, either of which can decide the sign of a change."], "members": [{"member": "IrO₂", "note": "As the cell repeats, its added Sc atoms form endless sheets of sites under 4.7 Å apart. Since the film keeps the shear of its dopants' order, lengths in its plane differ by up to 2.5% in r²SCAN+rVV10 from those of an unsheared film on that electrode, whose permittivity could differ by tens of percent. Its own record lists a doubt.", "r²SCAN+rVV10": 2.7, "PBEsol": 2.33, "LDA": 2.28, "HSE06": 3.95, "dielectric-dependent hybrid": 3.88}, {"member": "MoO₂", "note": "As the cell repeats, its added Sc atoms form endless sheets of sites under 4.7 Å apart. Since the film keeps the shear of its dopants' order, lengths in its plane differ by up to 2.7% in r²SCAN+rVV10 from those of an unsheared film on that electrode, whose permittivity could differ by tens of percent. Its own record lists a doubt.", "r²SCAN+rVV10": 2.75, "PBEsol": 2.4, "LDA": 2.34, "HSE06": 3.99, "dielectric-dependent hybrid": 3.97}, {"member": "RuO₂", "note": "As the cell repeats, its added Sc atoms form endless sheets of sites under 4.7 Å apart. Since the film keeps the shear of its dopants' order, lengths in its plane differ by up to 2.6% in r²SCAN+rVV10 from those of an unsheared film on that electrode, whose permittivity could differ by tens of percent. Its own record lists a doubt.", "r²SCAN+rVV10": 2.7, "PBEsol": 2.33, "LDA": 2.28, "HSE06": 3.96, "dielectric-dependent hybrid": 3.88}, {"member": "SnO₂", "note": "As the cell repeats, its added Sc atoms form endless sheets of sites under 4.7 Å apart. Since the film keeps the shear of its dopants' order, lengths in its plane differ by up to 2.6% in r²SCAN+rVV10 from those of an unsheared film on that electrode, whose permittivity could differ by tens of percent. Its own record lists a doubt.", "r²SCAN+rVV10": 2.71, "PBEsol": 2.36, "LDA": 2.29, "HSE06": 3.94, "dielectric-dependent hybrid": 3.92}], "agreement": {"margin": 0.02, "all methods": {"on_each_member's_sign": {"agree": 4, "disagree": 0}, "on_each_pair's_order": {"agree": 3, "disagree": 0, "too_close_to_tell": 3}}, "PBEsol against r²SCAN+rVV10": {"on_each_member's_sign": {"agree": 4, "disagree": 0}, "on_each_pair's_order": {"agree": 3, "disagree": 0, "too_close_to_tell": 3}, "mean_difference": -0.36, "mean_absolute_difference_as_percent_of_the_mean_size": 13.3, "mean_absolute_difference_in_changes_between_members_as_percent_of_their_mean_size": 50.0}, "LDA against r²SCAN+rVV10": {"on_each_member's_sign": {"agree": 4, "disagree": 0}, "on_each_pair's_order": {"agree": 3, "disagree": 0, "too_close_to_tell": 3}, "mean_difference": -0.418, "mean_absolute_difference_as_percent_of_the_mean_size": 15.4, "mean_absolute_difference_in_changes_between_members_as_percent_of_their_mean_size": 18.8}, "HSE06 against r²SCAN+rVV10": {"on_each_member's_sign": {"agree": 4, "disagree": 0}, "on_each_pair's_order": {"agree": 3, "disagree": 0, "too_close_to_tell": 3}, "mean_difference": 1.25, "mean_absolute_difference_as_percent_of_the_mean_size": 45.9, "mean_absolute_difference_in_changes_between_members_as_percent_of_their_mean_size": 62.5}, "dielectric-dependent hybrid against r²SCAN+rVV10": {"on_each_member's_sign": {"agree": 4, "disagree": 0}, "on_each_pair's_order": {"agree": 3, "disagree": 0, "too_close_to_tell": 3}, "mean_difference": 1.2, "mean_absolute_difference_as_percent_of_the_mean_size": 44.1, "mean_absolute_difference_in_changes_between_members_as_percent_of_their_mean_size": 93.8}}}]}